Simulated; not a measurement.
{"formula": "Sm2MgGe2", "space_group": "P4/mbm", "property": "relaxed structure and formation energy", "method": {"name": "r²SCAN", "program": "our DFT code", "known_error": "On compounds of trivalent lanthanides with 4f in the core in our tests, it missed measured volumes by 1.5% and five formation enthalpies by 0.1 eV per atom on average. Its competing phases and elements may have used one too. Put on one zero, their energies agreed within 0.13 meV per atom in nine of ten, but about one magnetic run in fifty ended in another state."}, "notes": ["A learned potential took the relaxation's first steps, and DFT finished it. No distortion of lower symmetry was looked for, except any that an order of spins or orbitals brings, so the crystal may be unstable against one.", "The hull is built from a list of measured and predicted phases of these elements, in the same method. Most of those were relaxed by a learned potential and then loosely by DFT, which in a few left the potential's cell as it was.", "The states at the Fermi level are averaged over about 0.1 eV.", "Our list of phases has no other structure of this formula, so none was compared.", "Sm is calculated as trivalent, with its 4f electrons held in the core, so their moment and levels are left out. Its PAW file is pslibrary's, regenerated with an added f projector that was set by agreement with VASP."], "structure": {"cell": {"a": 7.378, "c": 4.324}, "sites": [["Sm", "4g", 0.1785, 0.6785, 0], ["Mg", "2b", 0, 0, 0.5], ["Ge", "4h", 0.3791, 0.8791, 0.5]], "relaxed_in": "r²SCAN", "before_relaxation": {"source": "a calculated one from the Materials Project", "space_group": "P4/mbm", "cell": {"a": 7.376, "c": 4.329}, "sites": [["Sm", "4g", 0.1783, 0.6783, 0], ["Mg", "2b", 0, 0, 0.5], ["Ge", "4h", 0.3789, 0.8789, 0.5]]}}, "values": {"formation_energy_eV_per_atom": -0.877, "energy_above_hull_meV_per_atom": 0, "band_gap_eV": 0.0, "states_at_fermi_level_per_eV_per_atom": 0.3, "unenhanced_sommerfeld_coefficient_mJ_per_K2_per_mol_of_atoms": 0.7, "density_g_per_cm3": 6.63, "volume_Å3_per_atom": 23.54, "magnetic_order_without_4f_moments": "none", "dimensions_of_bonding": 3, "is_polar": false, "nearest_neighbours_Å": {"Ge–Ge": 2.52, "Mg–Ge": 2.94, "Sm–Ge": 3.01}, "neighbours": {"Sm": "6 Ge (2 at 3.01 and 4 at 3.12 Å), 4 Mg at 3.47 Å and 5 Sm (1 at 3.73 and 4 at 3.84 Å)", "Mg": "4 Ge at 2.94 Å and 8 Sm at 3.47 Å", "Ge": "1 Ge at 2.52 Å, 2 Mg at 2.94 Å and 6 Sm (2 at 3.01 and 4 at 3.12 Å)"}, "lowest_mixture_of_other_formulas": [{"formula": "Sm4MgGe4", "space_group": "Pnma", "share_of_atoms": 0.9, "formation_energy_eV_per_atom": -0.912, "structure_is_by_analogy": true}, {"formula": "Mg", "share_of_atoms": 0.1}], "energy_above_that_mixture_meV_per_atom": -56}, "measured": ["The measured magnetic order is antiferromagnetic, at low temperature (quoted by Menouer et al., Scientific Reports, 2021). The calculation holds the 4f electrons of Sm in the core, and so leaves out their moments.", "The measured Néel temperature is 13 K (quoted by Menouer et al., Scientific Reports, 2021). The calculation holds the 4f electrons of Sm in the core, and so leaves out their moments.", "A real order can be non-collinear, or repeat over a longer distance than any of the few arrangements that are calculated."], "notes_on_the_results": {"notes": ["The formation energy is relative to rhombohedral Sm (with weak antiferromagnetic 5d moments in r²SCAN; another order or stacking of that metal may lie slightly lower), hcp Mg and diamond Ge.", "The relaxed crystal is itself among the listed phases, one from the Materials Project, and the Materials Project or the COD lists a sample in its space group.", "Formation energies here have false steps from one lanthanide to the next. The energy above the hull mostly cancels these steps. These calculations overstate the lanthanides' contraction. In our r²SCAN tests against measured cells, insulators' volumes were typically 2% too large with Pr or Nd and 1 to 2% too small with Dy to Tm, against 0.5% too large with Y, La or Lu.", "No lower state came from starting with parallel spins.", "Its electrons could fill whole bands, but these overlap the next by at least 0.76 eV.", "In r²SCAN the crystal came out without moments, but a metal with much Sm can have a lower state with weak 5d moments, as the element has. Its formation energy, and any height above the hull, would then be slightly too high."]}, "run_times": {"relaxation_and_ground_state": ["The learned potential PET-OMat, first guess at the structure, which DFT may not use (10 atoms): 7 s on 4 vCPUs (AMD EPYC).", "Our DFT code, r²SCAN single point, 5 runs (10 atoms): from 6 s (54 k-points, spin-polarised) to 18 s (384 k-points) on 4 vCPUs, summing to 58 s.", "Our DFT code, r²SCAN relaxation (10 atoms, 160 k-points, 5 steps): 18 s on 4 vCPUs (AMD EPYC).", "Our DFT code, r²SCAN single point with band energies (10 atoms, 180 k-points, bands at 118 k-points): 8 s on 16 vCPUs (AMD EPYC).", "Together these used 7.7 vCPU-minutes."]}}